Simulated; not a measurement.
{"formula": "LaZnAsN", "space_group": "R3m", "property": "Bader charges", "method": {"name": "r²SCAN, with Bader's analysis of the density", "program": "our DFT code", "known_error": "In our tests on over 100 crystals, our DFT code's and VASP's mean charges of an element differed by 0.01 e in the median, and by about 0.3 e at most, in perchlorates, where our DFT code's match a calculation with all the electrons."}, "notes": ["A Bader charge is not an oxidation state: in a salt it's usually smaller, and in an alloy it also counts how the atoms share the space.", "Our own script averages the atoms' charges, and gives any maximum of the density on a bond between two like atoms of a non-metal or metalloid to those atoms.", "Electrons between the atoms, as in an electride, count as an atom's unless the density has a maximum there."], "values": {"mean_charges_e": {"La": 1.85, "Zn": 0.61, "As": -0.86, "N": -1.59}, "mean_basin_volumes_Å3": {"La": 21.2, "Zn": 15.0, "As": 30.1, "N": 16.8}}, "structure": {"cell": {"a": 3.982, "c": 18.141}, "sites": [["La", "3a", 0, 0, 0], ["Zn", "3a", 0, 0, 0.1945], ["As", "3a", 0, 0, 0.8026], ["N", "3a", 0, 0, 0.2999]], "relaxed_in": "r²SCAN", "starting_structure": "a calculated one from the Alexandria database"}, "ground_state": {"method": "r²SCAN", "program": "our DFT code", "energy_above_hull_meV_per_atom": 81, "magnetic_order": "none"}, "run_times": {"this_property": ["Our DFT code, r²SCAN single point with Bader charges (4 atoms, 2,916 k-points): 36 s on 4 vCPUs (AMD EPYC)."]}}